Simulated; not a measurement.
{"formula": "KLiSb2Se4", "space_group": "Cmcm", "property": "Bader charges", "method": {"name": "r²SCAN+rVV10, with Bader's analysis of the density", "program": "our DFT code", "known_error": "In our tests on over 100 crystals, our DFT code's and VASP's mean charges of an element differed by 0.01 e in the median, and by about 0.3 e at most, in perchlorates, where our DFT code's match a calculation with all the electrons."}, "notes": ["Sites are numbered by element in the order of the structure's list, and are given only where an element's atoms differ by 0.05 e or more.", "A Bader charge is not an oxidation state: in a salt it's usually smaller, and in an alloy it also counts how the atoms share the space.", "Our own script averages the atoms' charges, and gives any maximum of the density on a bond between two like atoms of a non-metal or metalloid to those atoms.", "The values leave out spin–orbit coupling.", "The remaining notes are on the crystal's structure and ground state.", "The ground state's two gaps alone don't show whether spin–orbit coupling has inverted the bands.", "With spin–orbit coupling a gap in r²SCAN+rVV10 is usually too narrow, unless the bands are inverted, so it needn't be nearer the real one than the gap without."], "caution": "The crystal's structure or ground state is in some doubt; see the notes after the results.", "values": {"mean_charges_e": {"K": 0.81, "Li": 0.87, "Sb": 1.04, "Se": -0.94}, "charges_of_unlike_sites_e": {"Se1": -0.82, "Se2": -1.13, "Se3": -0.91}, "mean_basin_volumes_Å3": {"K": 21.2, "Li": 3.5, "Sb": 22.6, "Se": 34.8}}, "structure": {"cell": {"a": 4.144, "b": 13.835, "c": 14.585}, "sites": [["K", "4c", 0, 0.1091, 0.25], ["Li", "4c", 0, 0.8397, 0.25], ["Sb", "8f", 0, 0.3663, 0.0637], ["Se", "4a", 0, 0, 0], ["Se", "4c", 0, 0.4323, 0.25], ["Se", "8f", 0, 0.267, 0.6097]], "relaxed_in": "r²SCAN+rVV10", "starting_structure": "a calculated one from the Alexandria database"}, "ground_state": {"method": "r²SCAN+rVV10", "program": "our DFT code", "energy_above_hull_meV_per_atom": 34, "magnetic_order": "none"}, "notes_on_the_results": {"notes": ["The remaining notes are on the crystal's structure and ground state.", "In r²SCAN+rVV10, a gap as narrow as this crystal's is often half the real one, or less."]}, "run_times": {"this_property": ["Our DFT code, r²SCAN+rVV10 single point with Bader charges (16 atoms, 96 k-points): 18 s on 16 vCPUs (Intel Xeon)."]}}